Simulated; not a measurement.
{"formula": "Tl4SiSe4", "space_group": "C2/c", "property": "relaxed structure and formation energy", "method": {"name": "r²SCAN+rVV10", "program": "our DFT code"}, "notes": ["A learned potential took the relaxation's first steps, and DFT finished it. No distortion of lower symmetry was looked for, except any that an order of spins or orbitals brings, so the crystal may be unstable against one.", "The values with spin–orbit coupling rest on a further run, with no atom moved. All the others leave it out. In our tests on six compounds, our DFT code and VASP differed by 0.01 eV per atom on average in the coupling's effect on the formation energy.", "The hull is built from a list of measured and predicted phases of these elements, in the same method. Most of those were relaxed by a learned potential and then loosely by DFT, which in a few left the potential's cell as it was.", "Without spin–orbit coupling, which lowers free atoms of Tl, Pb, Bi and Po, the cohesive energy is too high.", "A label such as Tl1 counts that element's sites, in the structure's order.", "The formation energy is relative to hcp Tl, diamond Si and trigonal Se.", "The gap in r²SCAN+rVV10 is typically 20 to 30% too narrow, by our tests.", "With spin–orbit coupling a gap in r²SCAN+rVV10 is usually too narrow, so it needn't be nearer the real one than the gap without."], "caution": "Some of these results are doubtful; see the notes after them.", "structure": {"cell": {"a": 11.65, "b": 7.296, "c": 24.873, "beta": 99.76}, "sites": [["Tl", "4a", 0, 0, 0], ["Tl", "4e", 0, 0.1673, 0.25], ["Tl", "8f", 0.1096, 0.2202, 0.8209], ["Tl", "8f", 0.1916, 0.4606, 0.5006], ["Tl", "8f", 0.1914, 0.1303, 0.6648], ["Si", "8f", 0.063, 0.3786, 0.1235], ["Se", "8f", 0.0165, 0.3528, 0.5768], ["Se", "8f", 0.0981, 0.1987, 0.3811], ["Se", "8f", 0.1496, 0.4557, 0.2097], ["Se", "8f", 0.1953, 0.2238, 0.083]], "relaxed_in": "r²SCAN+rVV10", "before_relaxation": {"source": "a calculated one from the Materials Project", "space_group": "C2/c", "cell": {"a": 11.894, "b": 7.394, "c": 25.104, "beta": 99.77}, "sites": [["Tl", "4a", 0, 0, 0], ["Tl", "4e", 0, 0.1712, 0.25], ["Tl", "8f", 0.1115, 0.2146, 0.8236], ["Tl", "8f", 0.1885, 0.4627, 0.5001], ["Tl", "8f", 0.1944, 0.1371, 0.6642], ["Si", "8f", 0.0638, 0.3774, 0.1234], ["Se", "8f", 0.0178, 0.3568, 0.5773], ["Se", "8f", 0.0945, 0.2004, 0.3819], ["Se", "8f", 0.1478, 0.4533, 0.2087], ["Se", "8f", 0.1934, 0.2243, 0.0829]]}}, "values": {"formation_energy_eV_per_atom": -0.532, "energy_above_hull_meV_per_atom": 0, "cohesive_energy_eV_per_atom": 3.31, "band_gap_eV": 1.52, "gap_is_direct": false, "least_direct_gap_eV": 1.73, "density_g_per_cm3": 7.41, "volume_Å3_per_atom": 28.94, "magnetic_order": "none", "formation_energy_with_spin_orbit_eV_per_atom": -0.475, "band_gap_with_spin_orbit_eV": 1.32, "least_direct_gap_with_spin_orbit_eV": 1.51, "dimensions_of_bonding": 3, "is_polar": false, "nearest_neighbours_Å": {"Si–Se": 2.28, "Tl–Se": 3.01}, "neighbours": {"Tl1": "6 Se (2 at 3.19, 2 at 3.24 and 2 at 3.65 Å) and 2 Tl at 3.61 Å", "Tl2": "4 Se (2 at 3.01 and 2 at 3.28 Å) and 2 Tl at 3.46 Å [TlSe₄, all to one side, with angles of 75, 91, 99 and 172°]", "Tl3": "6 Se at 3.03 to 3.81 Å and 3 Tl (1 at 3.46, 1 at 3.64 and 1 at 3.76 Å) [1 more Se at 4.50 Å]", "Tl4": "6 Se at 3.08 to 3.68 Å and 2 Tl at 3.36 and 3.61 Å", "Tl5": "5 Se at 3.13 to 3.41 Å and 2 Tl at 3.64 and 3.76 Å", "Si": "4 Se (3 at 2.28 and 1 at 2.30 Å) [SiSe₄ tetrahedron, angles 107 to 115°]", "Se1 and Se4": "1 Si at 2.28 to 2.30 Å and 5 Tl at 3.03 to 3.29 Å", "Se2": "1 Si at 2.28 Å and 6 Tl at 3.13 to 3.68 Å", "Se3": "1 Si at 2.28 Å and 4 Tl at 3.01 to 3.41 Å"}, "shortest_distances_of_other_pairs_Å": {"Tl–Si": 3.69}, "lowest_mixture_of_other_formulas": [{"formula": "Tl2SiSe3", "space_group": "P-1", "share_of_atoms": 0.667, "formation_energy_eV_per_atom": -0.548, "structure_is_from": "the Materials Project"}, {"formula": "Tl2Se", "space_group": "P3", "share_of_atoms": 0.333, "formation_energy_eV_per_atom": -0.424, "structure_is_by_analogy": true}], "energy_above_that_mixture_meV_per_atom": -25}, "measured": ["Measured on Tl4SiSe4 (phase not stated): band gap 1.7 eV.", "Measured on Tl4SiSe4 (monoclinic): density 7.41 g/cm³ (X-ray density)."], "notes_on_the_results": {"notes": ["Through its 4 to 6 Se, each Tl shares edges with 4 to 10 Tl and 1 to 2 Si, and corners with 6 to 12 Tl (Tl–Se–Tl 62 to 176°) and 0 to 3 Si. Through its 4 Se, Si shares edges with 7 Tl, and corners with 8 Tl.", "Another structure of this formula, one built by analogy with a form of Tl₄SiS₄, in space group Cc, lies 3 meV per atom above the crystal, which counts as a tie, and its volume is about 2% larger.", "The relaxed crystal is itself among the listed phases, one from the Materials Project, and the Materials Project or the COD lists a sample in its space group.", "No moments survive from a start with parallel spins.", "The band gap is indirect, from the zone-boundary point k = (1, 0, 0) to the zone-boundary point k = (0.5, 0.5, 0). The least direct gap lies at the zone-boundary point k = (0.5, 0.5, 0). Here k is in the reciprocal axes of the conventional cell.", "Its band edges weren't searched for again with spin–orbit coupling, so its gap with that may be too wide."], "on_the_method": {"known_error": "On compounds with a large volume per atom in our tests, it missed measured formation enthalpies by 0.06 eV per atom and volumes by 1.7% on average. Its competing phases and elements may have used any of our builds. Put on one zero, their energies agreed within 0.13 meV per atom in nine of ten, but about one magnetic run in fifty ended in another state."}}, "run_times": {"relaxation_and_ground_state": ["The learned potential PET-MAD, first guess at the structure, which DFT may not use (36 atoms): 12 s on 4 vCPUs (AMD EPYC).", "Our DFT code, r²SCAN+rVV10 single point, 2 runs (36 atoms): 8 s (9 k-points) and 27 s (12 k-points, spin-polarised) on 16 vCPUs (Intel Xeon).", "Our DFT code, r²SCAN+rVV10 relaxation, 2 runs (36 atoms): 43 s (48 k-points, 2 steps) and 47 s (12 k-points, 8 steps) on 16 vCPUs (Intel Xeon).", "Our DFT code, r²SCAN+rVV10 single point with band energies, 2 runs (36 atoms, 12 k-points): 22 s (bands at 12 k-points) and 64 s (bands at 40 k-points) on 16 vCPUs (Intel Xeon).", "Our DFT code, r²SCAN+rVV10+SOC single point with band energies (36 atoms, 9 k-points, bands at 11 k-points): 89 s on 16 vCPUs (Intel Xeon).", "Together these used 81 vCPU-minutes."]}}